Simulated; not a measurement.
{"formula": "Sr2AcCoO5", "space_group": "I4/mcm", "property": "magnetic ground state among collinear orders", "method": {"name": "r²SCAN+U (U = 2.3 eV on Co)", "program": "dft", "known_error": "On oxides and halides with a U in our tests, it told rightly whether a magnet has a net moment or is an antiferromagnet in 158 of 184, missed measured ordered moments by 0.3 μB on average, and gave an order to 10 of 11 that really have none."}, "notes": ["The moments are spins alone, and a site's is that within a sphere whose radius is about 0.4 of its atom's shortest bond.", "A label such as O2 counts that element's sites, in the structure's order.", "The values with spin–orbit coupling rest on a further run, with no atom moved and the spins started along c. All the others leave it out.", "In our tests on oxides, the gap in r²SCAN with a U missed measured ones by 0.5 eV on average, and was about as often too wide as too narrow."], "caution": "Some of these results are doubtful; see the notes after them.", "values": {"magnetic_order": "antiferromagnetic", "kind_of_order_is_decided_in_this_method": true, "net_moment_μB_per_formula_unit": 0.0, "site_moments_μB": {"Co": [2.75, -2.75], "O2": [0.2, -0.2]}, "with_spin_orbit": {"sizes_of_spin_moments_μB": {"Co": 2.75, "O": {"from": 0.0, "to": 0.2}}}, "without_it_on_the_same_k_points": {"sizes_of_spin_moments_μB": {"Co": 2.75, "O": {"from": 0.0, "to": 0.2}}}, "list_of_orders": [{"order": "the ground state's order (spins opposed in half of the Co–Co pairs at 4.80 Å and all at 5.73 Å)", "energy_meV_per_magnetic_atom": -2.5}, {"order": "spins opposed in none of the Co–Co pairs at 4.80 Å and all at 5.73 Å", "energy_meV_per_magnetic_atom": -2.5}, {"order": "spins opposed in all of the Co–Co pairs at 4.80 Å and all at 5.73 Å", "energy_meV_per_magnetic_atom": -2.0}, {"order": "spins opposed in half of the Co–Co pairs at 4.80 Å and half at 5.73 Å", "energy_meV_per_magnetic_atom": -1.3}, {"order": "parallel spins", "energy_meV_per_magnetic_atom": 0}]}, "structure": {"cell": {"a": 6.782, "c": 11.47}, "sites": [["Sr", "8h", 0.17, 0.67, 0], ["Co", "4b", 0, 0.5, 0.25], ["Ac", "4a", 0, 0, 0.25], ["O", "4c", 0, 0, 0], ["O", "16l", 0.1501, 0.6501, 0.3501]], "relaxed_in": "r²SCAN+U (U = 2.3 eV on Co)", "starting_structure": "a calculated one from the Alexandria database"}, "ground_state": {"method": "r²SCAN+U", "program": "dft", "energy_above_hull_meV_per_atom": 35}, "notes_on_the_results": {"notes": ["By their coarse meshes of k-points, the list's energies can be several meV off.", "Spins are opposed in half of the Co–Co pairs at 4.80 Å and in all at 5.73 Å.", "This is the lowest state found from eight collinear starts. The list's distances and energies, per Co, are from rougher runs with fewer k-points, on the structure relaxed from parallel spins. With the full k-points, and relaxed only where that promised a gain, this state lies 2.5 meV per Co below parallel spins. Relaxing this order promised next to no gain, so its structure is the one to which the parallel start relaxed. The list leaves out further states, from −0.3 up.", "The electrons with a U may settle in several states, and this is the lowest that a search found in this cell."]}}